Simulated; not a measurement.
{"material": "amorphous SiO₂/largely crystalline HfO₂ with an oxide layer of 75% U and 25% Be", "family": "dipole layers between amorphous silica and largely crystalline hafnia", "design": {"dopant": "Be", "codopant": "U", "share": 75}, "added_cations_1e14_per_cm2": {"Be": 1.81, "U": 5.44}, "method": "Learned potentials made this structure. NEP89 quenched the two films, and PET-MAD relaxed them, and then, with every mass set to 25 u, melted the middle of the stack at 5000 K, held it at 3200 K for 4.5 ps, cooled it to 1400 K in 9 ps and then to 100 K, and relaxed it. r²SCAN at 500 eV (PAW, Γ point, dipole correction) then relaxed it for up to 12 steps, towards 0.12 eV/Å. Atoms tagged 0 stayed where the potentials put them, and those tagged 2 moved as one body. The undoped stacks' and crystalline oxides' values were calculated beforehand in the DFT code, with the same PAW files. A threshold shift is the vacuum step of a blank, which is the same stack with a layer of HfO₂, less this stack's.", "check_against_measurements": "This method missed its check: for six elements, differences between mean shifts were 0.32 V off, where 0.25 was allowed and predicting no change gives 0.44. That supports a large change's direction, and not its size. The other quantities are unchecked. No measured shift was compared for Be. No measured shift was compared for U.", "limits": "There is no silicon channel, gate metal or fixed charge, and the layer was put at the interface by hand. The potentials have no explicit long-range electrostatics. PET-MAD's energies favour large dipoles more than r²SCAN's do, so it probably exaggerates differences between layers. The slab's free faces can set its gap. The melt's height is fixed by an assumed volume for each oxide, which the added thickness mostly repeats.", "note": "This is one small glass. Its step scatters from glass to glass by 0.6 to 1.2 V, depending on the layer, so only the mean of many is a prediction. A state's shares are as the DFT code divides it among the atoms, and another division would give other shares.", "zero_of_the_shifts": "The blank only adds HfO₂ to HfO₂, which should shift nothing, yet its vacuum step lies 0.26 ± 0.05 V from that of the stack with no layer, for an unknown cause. So the zero of these shifts is unsure by about that much, and those from the blank were mostly more negative than the measured ones. This layer's mean shift is negative from the blank and positive from the stack with no layer, so the calculation doesn't show which way it moves a threshold.", "threshold_shift_of_all_cells_V": {"mean": -0.044, "standard_error": 0.062, "cells": 123, "mean_from_the_stack_with_no_layer": 0.228}, "r2SCAN": {"vacuum_step_hafnia_less_silica_eV": -1.258, "slab_gap_eV": 1.665, "highest_filled_state_shares": {"O": 0.95, "Si": 0.0, "Hf": 0.05, "U": 0.0, "Be": 0.0}, "lowest_empty_state_shares": {"O": 0.11, "Si": 0.0, "Hf": 0.01, "U": 0.88, "Be": 0.0}, "threshold_shift_V": -0.286, "largest_force_left_eV_per_angstrom": 0.109, "dopants": {"Be": {"effective_coordination_number": 2.95, "oxygen_bond_angstrom": 1.524, "share_of_its_oxygens_on_Si": 0.0, "share_of_its_oxygens_on_Hf": 0.6}, "U": {"effective_coordination_number": 4.64, "oxygen_bond_angstrom": 2.024, "share_of_its_oxygens_on_Si": 0.14, "share_of_its_oxygens_on_Hf": 0.66}}, "Si_O_Si_bridges": 42, "oxygens_on_one_Si": 12, "O_O_bonds": 0}, "structure_from_the_learned_potentials": {"cell_angstrom": [10.5, 10.5, 30.0], "elements": "O Si Si Si O O O Si O O O O O O O Si O O Si Si O O Si O O Si O O Si O Si O Si O Si O O O Si O O O O O Si Si O O O Si O O O O Si O O Si O O O O O Si O Si O Si Si Si O O O O O Hf O Hf O O Hf Hf Hf Hf Hf O O O Hf O O O O Hf O Hf O O O O O O O O O O O O O Hf O Hf Hf O Hf Hf O O O O Hf Hf O O O Hf O O Hf O Hf Hf Hf O O O Hf O O O O Hf O O O O U U O O O O O O U Be O O U O Be O O O O O O O O U U O", "tags": "1110101001101010110001001000111010000111111011110110101010000101001110101111211111112121212222212212122212221221222111112111222111222211221221211111111111111111111111111111", "positions_angstrom": [[1.719, 0.144, 12.539], [8.439, 6.132, 11.136], [4.242, 3.443, 14.265], [6.634, 8.382, 7.489], [6.216, 9.001, 11.615], [3.826, 2.789, 8.804], [7.834, 0.422, 11.147], [9.465, 2.589, 8.256], [0.504, 2.255, 7.793], [5.091, 9.646, 16.704], [1.877, 7.253, 9.727], [0.215, 10.23, 7.75], [8.868, 6.887, 12.54], [9.564, 5.928, 6.069], [7.462, 7.12, 10.311], [0.152, 10.073, 6.115], [9.915, 5.903, 10.466], [7.071, 2.569, 10.051], [8.408, 1.641, 5.82], [4.251, 2.934, 7.264], [5.741, 6.997, 7.491], [4.749, 7.584, 9.972], [5.97, 5.375, 7.412], [7.142, 5.053, 6.348], [7.52, 4.817, 11.266], [5.689, 0.572, 6.082], [8.088, 7.968, 6.945], [10.138, 7.206, 8.38], [2.424, 0.294, 11.119], [3.505, 1.539, 11.066], [6.499, 4.042, 10.257], [8.391, 1.663, 7.454], [3.7, 3.015, 10.404], [6.766, 9.087, 8.931], [2.854, 0.858, 6.127], [1.548, 0.157, 5.455], [4.211, 0.313, 5.412], [1.347, 0.687, 9.956], [0.249, 7.196, 9.856], [4.015, 4.488, 13.065], [5.047, 3.795, 10.867], [9.504, 2.192, 9.83], [2.567, 4.089, 10.913], [4.683, 4.481, 6.965], [9.719, 8.33, 12.429], [3.225, 7.722, 10.582], [0.689, 7.684, 20.374], [3.601, 9.568, 14.681], [3.076, 2.492, 6.202], [7.193, 10.06, 12.367], [8.78, 3.625, 16.245], [6.43, 4.784, 8.847], [10.299, 8.402, 10.905], [9.149, 4.119, 7.86], [6.414, 6.223, 17.847], [2.651, 0.53, 7.738], [3.191, 6.643, 11.79], [9.586, 7.378, 6.846], [9.504, 0.503, 5.421], [8.792, 3.213, 5.421], [6.974, 1.133, 5.231], [3.087, 9.317, 10.839], [6.045, 9.573, 6.576], [6.252, 8.207, 10.223], [5.433, 1.809, 7.118], [8.686, 4.574, 6.366], [0.313, 8.333, 13.595], [8.298, 1.931, 10.889], [2.787, 5.111, 12.191], [1.196, 0.878, 8.372], [3.604, 1.928, 14.185], [10.424, 8.464, 5.949], [10.218, 0.966, 20.02], [8.445, 1.407, 14.895], [1.67, 2.651, 21.151], [2.111, 2.214, 16.061], [10.185, 1.346, 22.954], [10.077, 5.98, 20.622], [4.872, 7.975, 21.158], [8.111, 5.144, 20.656], [3.819, 8.11, 16.532], [8.299, 1.36, 19.472], [3.513, 9.22, 20.178], [5.159, 0.729, 18.086], [6.685, 5.125, 24.342], [1.498, 5.514, 21.354], [4.937, 9.077, 24.707], [5.054, 6.69, 17.124], [4.937, 7.709, 23.236], [4.995, 2.851, 21.103], [3.181, 3.874, 22.756], [6.685, 6.592, 22.948], [10.189, 3.874, 22.759], [10.185, 5.123, 24.345], [3.183, 1.345, 22.951], [10.15, 9.461, 20.647], [4.932, 3.828, 24.707], [1.438, 9.073, 24.708], [0.981, 2.084, 17.771], [10.184, 6.593, 22.952], [8.126, 10.021, 20.298], [1.437, 3.827, 24.719], [1.434, 1.016, 24.769], [8.435, 1.02, 24.768], [1.663, 8.714, 16.347], [8.432, 6.271, 24.766], [6.692, 3.872, 22.759], [4.936, 1.018, 24.761], [10.29, 9.336, 18.522], [4.936, 2.459, 23.235], [6.693, 9.122, 22.753], [1.651, 1.446, 19.597], [1.434, 7.708, 23.234], [1.434, 6.27, 24.766], [8.436, 7.71, 23.234], [1.666, 9.724, 14.293], [3.773, 1.406, 16.726], [3.087, 3.205, 19.065], [7.631, 6.097, 16.763], [1.659, 6.066, 17.249], [10.185, 10.37, 24.339], [1.844, 5.537, 15.109], [9.814, 6.395, 18.586], [8.736, 3.266, 18.762], [3.187, 6.594, 22.952], [6.688, 10.374, 24.338], [10.187, 9.123, 22.752], [8.564, 0.537, 17.52], [6.738, 8.498, 20.48], [6.865, 7.3, 18.97], [1.434, 2.461, 23.243], [8.437, 2.463, 23.241], [3.184, 10.37, 24.338], [8.44, 3.828, 24.718], [3.442, 0.563, 19.24], [1.514, 5.162, 13.178], [3.184, 5.122, 24.343], [6.689, 1.344, 22.948], [5.47, 9.746, 19.5], [4.937, 6.27, 24.769], [8.439, 9.077, 24.709], [4.965, 0.546, 15.001], [3.184, 9.122, 22.751], [2.984, 8.229, 18.542], [8.686, 7.706, 21.135], [9.308, 8.56, 16.407], [2.914, 4.376, 20.55], [6.552, 3.961, 20.483], [6.955, 7.859, 14.759], [6.403, 1.939, 19.078], [0.538, 4.394, 19.353], [1.665, 10.07, 20.638], [7.912, 4.981, 14.055], [10.227, 6.232, 15.461], [8.515, 7.061, 15.122], [7.805, 1.031, 16.306], [8.073, 2.495, 21.14], [3.135, 6.943, 15.036], [10.108, 4.03, 17.645], [8.572, 9.362, 12.927], [9.29, 9.733, 17.366], [6.332, 1.264, 16.36], [0.834, 3.862, 15.945], [5.813, 3.155, 14.459], [8.579, 2.588, 12.336], [3.275, 4.028, 15.468], [4.662, 5.299, 20.6], [6.274, 4.75, 18.564], [1.074, 0.811, 15.21], [0.725, 7.678, 17.811], [7.998, 3.143, 14.305], [6.321, 0.272, 13.51]]}, "structure_after_r2SCAN": {"cell_angstrom": [10.5, 10.5, 30.0], "elements": "O Si Si Si O O O Si O O O O O O O Si O O Si Si O O Si O O Si O O Si O Si O Si O Si O O O Si O O O O O Si Si O O O Si O O O O Si O O Si O O O O O Si O Si O Si Si Si O O O O O Hf O Hf O O Hf Hf Hf Hf Hf O O O Hf O O O O Hf O Hf O O O O O O O O O O O O O Hf O Hf Hf O Hf Hf O O O O Hf Hf O O O Hf O O Hf O Hf Hf Hf O O O Hf O O O O Hf O O O O U U O O O O O O U Be O O U O Be O O O O O O O O U U O", "tags": "1110101001101010110001001000111010000111111011110110101010000101001110101111211111112121212222212212122212221221222111112111222111222211221221211111111111111111111111111111", "positions_angstrom": [[1.826, 0.067, 12.557], [8.472, 6.135, 11.136], [4.385, 3.467, 14.279], [6.634, 8.382, 7.489], [6.26, 9.0, 11.621], [3.826, 2.789, 8.804], [7.86, 0.447, 11.154], [9.465, 2.589, 8.256], [0.504, 2.255, 7.793], [5.246, 9.62, 16.747], [1.913, 7.21, 9.697], [0.215, 10.23, 7.75], [8.918, 6.893, 12.54], [9.564, 5.928, 6.069], [7.52, 7.142, 10.306], [0.152, 10.073, 6.115], [9.946, 5.891, 10.467], [7.087, 2.591, 10.108], [8.408, 1.641, 5.82], [4.251, 2.934, 7.264], [5.741, 6.997, 7.491], [4.793, 7.549, 10.0], [5.97, 5.375, 7.412], [7.142, 5.053, 6.348], [7.522, 4.844, 11.284], [5.689, 0.572, 6.082], [8.088, 7.968, 6.945], [10.138, 7.206, 8.38], [2.462, 0.266, 11.098], [3.535, 1.516, 11.06], [6.505, 4.062, 10.269], [8.391, 1.663, 7.454], [3.713, 3.002, 10.404], [6.766, 9.087, 8.931], [2.854, 0.858, 6.127], [1.548, 0.157, 5.455], [4.211, 0.313, 5.412], [1.359, 0.674, 9.963], [0.284, 7.174, 9.839], [4.049, 4.484, 13.081], [5.047, 3.805, 10.865], [9.515, 2.214, 9.837], [2.57, 4.056, 10.948], [4.683, 4.481, 6.965], [9.78, 8.325, 12.422], [3.252, 7.691, 10.559], [0.782, 7.606, 20.272], [3.683, 9.524, 14.756], [3.076, 2.492, 6.202], [7.252, 10.053, 12.359], [8.939, 3.553, 16.279], [6.43, 4.784, 8.847], [10.382, 8.383, 10.911], [9.149, 4.119, 7.86], [6.574, 6.238, 17.878], [2.651, 0.53, 7.738], [3.191, 6.623, 11.785], [9.586, 7.378, 6.846], [9.504, 0.503, 5.421], [8.792, 3.213, 5.421], [6.974, 1.133, 5.231], [3.114, 9.291, 10.783], [6.045, 9.573, 6.576], [6.285, 8.202, 10.227], [5.433, 1.809, 7.118], [8.686, 4.574, 6.366], [0.336, 8.309, 13.636], [8.331, 1.957, 10.915], [2.814, 5.091, 12.206], [1.196, 0.878, 8.372], [3.793, 1.926, 14.234], [10.424, 8.464, 5.949], [10.374, 0.903, 20.034], [8.565, 1.328, 14.947], [1.812, 2.589, 21.201], [2.284, 2.184, 16.061], [10.32, 1.291, 23.007], [10.162, 5.908, 20.69], [5.018, 7.925, 21.184], [8.251, 5.07, 20.706], [3.938, 8.097, 16.589], [8.45, 1.293, 19.547], [3.671, 9.181, 20.219], [5.305, 0.706, 18.131], [6.82, 5.07, 24.396], [1.62, 5.532, 21.46], [5.072, 9.022, 24.76], [5.19, 6.706, 17.198], [5.072, 7.654, 23.29], [5.109, 2.776, 21.158], [3.316, 3.82, 22.81], [6.82, 6.538, 23.001], [10.324, 3.819, 22.813], [10.32, 5.068, 24.399], [3.318, 1.29, 23.005], [10.302, 9.399, 20.695], [5.067, 3.773, 24.761], [1.573, 9.019, 24.762], [1.165, 2.109, 17.813], [10.319, 6.538, 23.006], [8.281, 9.992, 20.417], [1.572, 3.772, 24.773], [1.569, 0.961, 24.822], [8.57, 0.965, 24.821], [1.725, 8.614, 16.377], [8.566, 6.217, 24.82], [6.827, 3.817, 22.813], [5.071, 0.963, 24.814], [10.372, 9.292, 18.557], [5.071, 2.404, 23.289], [6.828, 9.067, 22.807], [1.805, 1.392, 19.644], [1.569, 7.653, 23.287], [1.569, 6.215, 24.82], [8.571, 7.656, 23.288], [1.749, 9.671, 14.32], [3.88, 1.33, 16.784], [3.247, 3.194, 19.154], [7.75, 6.093, 16.742], [1.774, 5.981, 17.353], [10.32, 10.316, 24.393], [1.976, 5.516, 15.153], [9.902, 6.252, 18.586], [9.021, 3.179, 18.776], [3.322, 6.539, 23.005], [6.822, 10.319, 24.392], [10.322, 9.068, 22.806], [8.571, 0.439, 17.582], [6.882, 8.464, 20.537], [7.054, 7.328, 18.974], [1.569, 2.406, 23.296], [8.572, 2.408, 23.294], [3.319, 10.315, 24.392], [8.575, 3.773, 24.771], [3.594, 0.524, 19.286], [1.571, 5.159, 13.238], [3.319, 5.068, 24.397], [6.824, 1.29, 23.002], [5.639, 9.742, 19.559], [5.072, 6.215, 24.823], [8.574, 9.022, 24.763], [5.07, 0.477, 15.038], [3.319, 9.067, 22.805], [3.093, 8.221, 18.568], [8.835, 7.642, 21.173], [9.4, 8.511, 16.46], [2.983, 4.347, 20.635], [6.64, 3.893, 20.5], [7.14, 7.798, 14.758], [6.569, 1.956, 19.096], [0.737, 4.366, 19.472], [1.809, 10.001, 20.674], [8.192, 4.913, 14.076], [10.426, 6.225, 15.575], [8.694, 7.007, 15.131], [7.886, 0.98, 16.349], [8.19, 2.455, 21.164], [3.271, 6.908, 15.1], [10.339, 4.005, 17.692], [8.644, 9.373, 12.893], [9.348, 9.663, 17.44], [6.425, 1.295, 16.352], [0.971, 3.816, 15.961], [5.974, 3.295, 14.44], [8.651, 2.586, 12.378], [3.414, 4.007, 15.507], [4.811, 5.196, 20.616], [6.464, 4.773, 18.604], [1.226, 0.779, 15.229], [0.794, 7.603, 17.863], [8.135, 3.086, 14.389], [6.406, 0.251, 13.538]]}, "run_times": ["melt and quench of 2 cells with the learned potential PET-MAD, 64 runs (172 atoms): 2,895 to 4,950 s each on 4 vCPUs (AMD EPYC, Intel Xeon).", "r²SCAN relaxation, 128 runs (172 atoms): 465 to 4,455 s each on 16 vCPUs (AMD EPYC, Intel Xeon).", "HSE06 single point, 4 runs (172 atoms): 569 to 924 s each on 16 vCPUs (AMD EPYC)."]}